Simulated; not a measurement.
{"formula": "BaMgAgGe2", "space_group": "I-4m2", "property": "optical response and colour of a metal", "method": {"name": "r²SCAN", "program": "our DFT code", "known_error": "In our tests on 21 metals, its reflectance near 633 nm missed the measured one by 4 percentage points in the median, but by 19 to 28 in copper, TiN and AuAl₂, and in an earlier test by 38 in VN."}, "notes": ["The spectrum is that of independent particles, without local fields or spin–orbit coupling. The free electrons' damping isn't calculated, but taken as 0.1 eV. The transitions between bands are smeared by 0.1 eV, and their lifetimes, which would smooth peaks and dips, are left out.", "A reflectance is a flat surface's at normal incidence, and the colour is that of its mirror reflection in daylight. They and ε are means over polarisations. The film is free-standing and has that mean ε, and the sunlight is AM1.5G. The sphere is far smaller than the wavelength, and a value for a range is a mean over photon energy.", "r²SCAN puts the filled d bands of Ag too high, so any transitions from them begin too low, in a true metal by some tenths of an eV.", "The lowest plasmon is taken as the first energy at which ε₁ rises through zero with an ε₂ under 2, or under 5 if that zero is sharp. The strongest peak of energy loss can lie far higher. Over 8 eV ε₁ often grazes zero, so the plasmon can be many eV wide, and another zero could have counted. Its energy hasn't been tested against measurement."], "values": {"unscreened_plasma_energy_of_free_electrons_eV": 3.99, "least_unscreened_plasma_energy_over_polarisations_eV": 3.69, "polarisation_of_plasmon_and_onset": "across c", "lowest_plasmon_eV": 12.2, "interband_onset_eV": null, "reflectance_percent": {"450 nm": 41, "550 nm": 45, "633 nm": 44, "650 nm": 44}, "permittivity_at_633_nm": {"ε1": 2.7, "ε2": 14}, "interband_ε2": {"0.5 eV": 11, "0.75 eV": 14, "1 eV": 11, "1.25 eV": 11, "1.5 eV": 18, "2 eV": 13, "3 eV": 13, "5 eV": 7.6}, "colour_CIELAB": {"L*": 72, "a*": 0, "b*": 3, "C*": 3}, "sunlight_absorbed_by_an_opaque_piece_percent": 53, "daylight_through_a_10_nm_film_percent": 34, "width_of_hyperbolic_range_eV": 0.0, "absorption_of_a_small_sphere_in_water_um2_per_um3": {"400 to 700 nm": 15, "700 to 1350 nm": 8.6}, "mean_interband_ε2_from_800_to_2500_nm": 13}, "structure": {"cell": {"a": 4.586, "c": 11.243}, "sites": [["Ba", "2a", 0, 0, 0], ["Mg", "2c", 0, 0.5, 0.25], ["Ag", "2d", 0, 0.5, 0.75], ["Ge", "4e", 0, 0, 0.3865]], "relaxed_in": "r²SCAN", "starting_structure": "a calculated one from the Open Quantum Materials Database"}, "ground_state": {"method": "r²SCAN", "program": "our DFT code", "energy_above_hull_meV_per_atom": 0, "magnetic_order": "none"}, "repeats": [{"of": "a metal's optical spectrum", "report": ["Where the record gives no value, any figure that this repeat has for it isn't a value either.", "Optical spectrum by independent particles, in VASP with r²SCAN, on the structure that r²SCAN relaxed in our DFT code, without local fields or spin–orbit coupling. It takes from our DFT code what the highest bands add to ε₁. The free electrons' damping isn't calculated, but taken as 0.1 eV. VASP smears the transitions by 0.2 eV, against 0.1 in our DFT code, so more of the lowest ones' absorption can show at 0.5 eV.", "The free electrons' plasma energy is 3.99 eV (4.1 across c and 3.7 along c). The plasmon is given for light polarised across c, where the crystal conducts best. That polarisation's ε₁ first rises through zero at 1.20 eV, but with an ε₂ of 7.3 that is too damped to count as a plasmon. The lowest zero that is sharp, or has little loss, is the plasmon at 12.17 eV.", "The transitions between bands give a mean ε₂ of 12 at 0.5 eV, 11 at 1 eV, 14 at 2 eV, 12 at 3 eV and 7.8 at 5 eV. Up to 8 eV, it has peaks of 15 at 0.7 eV and 17 at 1.5 eV. For light polarised across c, their ε₂ is already over 1 at 0.3 eV, the lowest energy that is looked at, so no onset is given. A clear window, in which it stays under 1 just above the plasmon, is looked for only where the plasmon lies under 5 eV.", "At 633 nm (1.96 eV) the mean ε is 3.0 + 14i, which carries no surface plasmon at this wavelength, so that the quality −ε₁/ε₂ counts as 0, and a flat surface reflects 44%, as a mean over polarisations. By axis, ε is 7.1 + 10i across c and −5.0 + 22i along c. By axis it reflects 36% across c and 60% along c, a contrast of 24 points.", "It reflects 42% at 450 nm, 44% at 550 nm and 44% at 650 nm. In daylight that is a lightness L* of 72, with a* = 0 (red is positive and green negative) and b* = 2 (yellow is positive and blue negative), for a chroma of 2.", "An opaque piece absorbs 53% of sunlight (AM1.5G), and a free film 10 nm thick, with its ε averaged over directions, would pass 34% of daylight.", "A sphere of it in water, far smaller than the wavelength, has a cross-section for absorption, in μm² for each μm³, of 15 from 400 to 700 nm and 8.7 from 700 to 1350 nm, as means over photon energy. Between 0.5 and 5 eV its most prominent peak is at 1.14 eV, where it is 11 and ε is −1.7 + 7.7i for the polarisation that absorbs most. By 5 eV it has risen further, to 71. The sphere's plasmon needs ε₁ near −3.5 and a small ε₂.", "From 800 to 2500 nm the transitions between bands give a mean ε₂ of 13. Within that range their ε₂ is 12 at 0.5 eV, 15 at 0.75 eV, 11 at 1 eV, 12 at 1.25 eV and 17 at 1.5 eV.", "From 2.96 eV to 4.55 eV, ε₁ is negative for one polarisation and positive for another, and that is the widest of several such stretches. But to count as hyperbolic it has to be larger in size than ε₂ in both, and no such range is 0.05 eV wide. Within that stretch it comes nearest at 3.42 eV, where ε is 3.4 + 11i across c and −2.9 + 11i along c.", "These values are from the mean of the spectra on several k-meshes, whose plasma energies are 3.9, 4.0 and 4.0 eV."]}], "notes_on_the_results": {"notes": ["The free electrons' plasma energy is 3.99 eV (4.1 across c and 3.7 along c). The plasmon is given for light polarised across c, where the crystal conducts best. That polarisation's ε₁ first rises through zero at 1.19 eV, but with an ε₂ of 6.1 that is too damped to count as a plasmon. The lowest zero that is sharp, or has little loss, is the plasmon at 12.20 eV.", "Up to 8 eV, the mean ε₂ of the transitions between bands has local peaks of 15 at 0.8 eV and 19 at 1.5 eV. For light polarised across c, the ε₂ of the transitions between bands is already over 1 at 0.3 eV, the lowest energy that is looked at, so no onset is given. A clear window, in which it stays under 1 just above the plasmon, is looked for only where the plasmon lies under 5 eV.", "At 633 nm, by axis, ε is 6.8 + 9.6i across c and −5.5 + 22i along c. Depending on the polarisation, it reflects 35% across c and 60% along c, a contrast of 25 points.", "Between 0.5 and 5 eV, a small sphere of it in water absorbs with its most prominent peak at 1.12 eV, where its cross-section for each volume is 13 μm² per μm³ and ε is −2.5 + 6.6i for the polarisation that absorbs most. By 5 eV that cross-section has risen further, to 73. The sphere's plasmon needs ε₁ near −3.5 and a small ε₂.", "From 3.06 eV to 4.58 eV, ε₁ is negative for one polarisation and positive for another, and that is the widest of several such stretches. But to count as hyperbolic it has to be larger in size than ε₂ in both, and no such range is 0.05 eV wide. Within that stretch it comes nearest at 3.32 eV, where ε is 3.5 + 11i across c and −3.8 + 12i along c."]}, "run_times": {"this_property": ["Our DFT code, r²SCAN single point with independent-particle optics (5 atoms, 512 k-points, 39 empty bands, k·p interpolation between the k-points): 4.7 min on 4 vCPUs (AMD EPYC)."]}}